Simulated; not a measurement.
{"formula": "DyOF", "space_group": "R-3m", "property": "point defect", "of": {"defect": "Dy vacancy"}, "method": {"name": "HSE06 supercell at one k-point, with the atoms held where r²SCAN left them after a search in PBEsol, and corrected for its size", "program": "VASP 6.6.1, with our DFT code for the band gap and the permittivities, and pydefect 0.10.1 for the correction"}, "notes": ["Charges from +3 to −3 were calculated, in a supercell of 66 atoms whose images lie 10.0 Å apart. There, at one mean-value k-point, away from Γ, VASP relaxed 60 defect structures with PBEsol, and then, with r²SCAN, the best at each charge that the defect held. A relaxation stops, often at its first step in the second functional, once it is predicted to gain under 4 meV more in the first or 8 meV in the second, and that gain is counted. One that runs out of steps may have up to 50 meV left. The size correction (after Kumagai and Oba) uses a static permittivity of 11.8 to 12.5 by axis.", "At a charge of −1 or above, the vacancy's holes can bond the anions around it in many ways. So further starting structures brought those anions together, or moved one towards the empty site. The most promising new structures, if any, were also relaxed in r²SCAN, and count where it finds them clearly lower. A still lower one isn't ruled out.", "Only the nearest neighbours are listed, so longer bonds may be left out.", "The remaining notes are on the crystal's structure and ground state.", "Dy is calculated as trivalent, with its 4f electrons held in the core, so their moment and levels are left out. Its PAW file is pslibrary's, regenerated with an added f projector that was set by agreement with VASP.", "The gap in r²SCAN is usually too narrow, but the 4f levels that are left out, above all Pr's and Tb's, can really lie inside a wide gap, and make the real one narrower still."], "caution": "Some of these results are doubtful; see the notes after them.", "structure": {"cell": {"a": 3.789, "c": 18.845}, "sites": [["Dy", "6c", 0, 0, 0.2417], ["O", "6c", 0, 0, 0.1213], ["F", "6c", 0, 0, 0.3696]], "relaxed_in": "r²SCAN", "starting_structure": "a calculated one from the Materials Project"}, "values": {"host_band_gap_eV": 6.66, "stable_charges": null, "transition_levels": [{"charges": "+3/+1", "above_valence_band_eV": 0.78, "below_conduction_band_eV": 5.89}, {"charges": "+1/0", "above_valence_band_eV": 1.89, "below_conduction_band_eV": 4.77}, {"charges": "0/-1", "above_valence_band_eV": null, "below_conduction_band_eV": null}, {"charges": "-1/-3", "above_valence_band_eV": null, "below_conduction_band_eV": null}]}, "ground_state": {"method": "r²SCAN", "program": "our DFT code", "energy_above_hull_meV_per_atom": 0, "magnetic_order_without_4f_moments": "none"}, "notes_on_the_results": {"notes": ["VASP then ran HSE06 on seven of the defect's structures and on the perfect cell, with the atoms held. Those are the states that were stable in r²SCAN or might become so, and the hybrid hasn't tested any other charge. The valence-band top is the perfect cell's highest level, moved by r²SCAN's step from its k-point to the true top, and the gap of 6.7 eV is HSE06's by our DFT code. The 4f electrons of Dy are held in the core, so any band edge, level or trapping that they would bring is left out.", "The study in r²SCAN has these doubts. The closed shell at a charge of −1 came out unstable beside a stable open one, from whose structure it wasn't started. So a lower form or spin of it may have been missed, and its energy and levels aren't settled. The hybrid ran only on its structures, so a level beside a charge of −1 isn't settled here either.", "A hybrid can put a charge's structures and spins in another order than r²SCAN does, and tends to favour bonds between anions. So any other one that r²SCAN had relaxed was to be repeated too, if by r²SCAN's differences of energy it would come within 0.2 eV of being stable in HSE06, or within 0.8 eV where it has more such bonds than r²SCAN's choice. None came so near.", "As the Fermi level rises through the gap, the defect's charge seems to go from +3 to +1, then 0, then −1, then −3. (+3/+1) lies 0.78 eV above the valence-band top and 5.89 eV below the conduction-band bottom. It takes more than one electron at once, but there the charge +2 lies 0.02 eV higher, so near that a negative U isn't shown. (+1/0) lies 1.89 eV above the valence-band top and 4.77 eV below the conduction-band bottom. (0/−1) isn't settled, and came out 2.09 eV above the valence-band top and 4.58 eV below the conduction-band bottom. (−1/−3) isn't settled, and came out 2.15 eV above the valence-band top and 4.51 eV below the conduction-band bottom. It takes more than one electron at once, but there the charge −2 lies 0.05 eV higher, so near that a negative U isn't shown.", "At a charge of −3, its 4 nearest O (at first 2.26 Å away) move about 0.25 Å outwards, and its 4 nearest F (at first 2.42 Å away) move about 0.2 Å outwards. At a charge of −1, one O atom nearby moves 1.3 Å, and then has 1 O at 1.49 Å. At a charge of 0, with one unpaired electron and 89% of the atoms' spin on two O, one O atom nearby moves 1.3 Å towards the site, and then has 1 O at 1.36 Å. At a charge of +1, one O atom nearby moves 2.3 Å, into the empty site, and then has 2 O at 1.46 Å. At a charge of +3, one O atom nearby moves 2.4 Å, into the empty site, and then has 2 O at 1.37 to 1.46 Å, while one other O atom moves 1.3 Å towards the site, and 4 atoms have between them formed 3 O–O bonds of 1.37 to 1.52 Å.", "At a charge of +2, HSE06 leaves a force of 1.6 eV/Å, net of any in the perfect cell, on an atom of a localised state that misses being stable by 0.02 eV, so that state might gain up to some tenths of an eV by relaxing.", "Where this defect's charge is +3 or +2, an atom has left its site, or a carrier lies some way off, so the defect has no clear centre. The size correction's point charge is then put at whichever of several places, among the defect's parts, makes the correction largest. One point charge describes so extended a defect only roughly, so those energies and their levels are less sure.", "In the study in r²SCAN, the last hole at a charge of +3 is bound hardly more deeply, if at all, than one that traps itself in the perfect crystal, which gains 0.93 eV with its self-interaction avoided. So it may belong or pass to the host, and that charge may not be stable. HSE06 often makes so wide a gap too narrow, by a few tenths of an eV or, in the widest, by over 2 eV, so levels may lie further from one edge or both than is given, and one just inside the true gap may be missed."], "on_the_method": {"known_error": "This sort of defect wasn't checked systematically, but donors' levels deeper than 0.1 eV were 0.3 eV from measured ones on average, and anion vacancies' 0.5 eV."}}, "run_times": {"this_property": ["Our DFT code, r²SCAN single point (6 atoms, 108 k-points): 5 s on 4 vCPUs (Intel Xeon).", "Our DFT code, HSE06 single point with band energies (6 atoms, 64 k-points, bands at 2 k-points): 18 s on 16 vCPUs (AMD EPYC).", "Our DFT code, r²SCAN single point with band energies (6 atoms, 256 k-points, bands at 4 k-points): 9 s on 4 vCPUs (AMD EPYC).", "Our DFT code, r²SCAN DFPT Γ-point phonons, permittivity and Born charges with their ground state (6 atoms, 108 k-points): 36 s on 4 vCPUs (AMD EPYC 9R45).", "pydefect, finite-size charge corrections, 71 runs: 1 to 4 s each on 4 vCPUs, summing to 2.5 min.", "Its runs, timed or not, include those on the perfect crystal, and the semilocal search for the defect's structures."]}}